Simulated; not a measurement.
{"series": "GaN with n Sc on cation sites, in a cell of 48 formula units, as a film at +3% strain", "what_changes": "the number n", "about": "These values are gathered from the members' own records, and the series may have further members that aren't given here. A pair of members is compared in the methods that have both. The methods disagree on it if two put it in opposite orders, each by more than any stated margin, and it's otherwise too close to tell if one is within that margin. Signs are counted likewise. A percentage is null where the mean size is within the margin. Agreement between methods doesn't show that they're right.", "quantities": [{"quantity": "the wurtzite phase's gap, in eV", "methods_and_checks": ["DFT, from structures that the learned potential PET-MAD proposed. Each semilocal functional has its own relaxations, and any other method is a single point on those of r²SCAN+rVV10. A film is a bulk cell, strained from its own composition's stress-free wurtzite phase. The gap counts a defect's level. The nearest checks against measurements follow. The HSE06 gap, against AlScN, AlBN, AlYN and ZnMgO films: 12% off on 13 values (mark 10%); the changes are 39% off; 7 of 8 go the right way. This missed our marks."], "members": [{"member": "n = 0 (Ga48N48)", "r²SCAN+rVV10": 1.98, "r²SCAN": 1.97, "PBEsol": 1.52, "LDA": 1.76, "HSE06": 2.85, "G₀W₀@r²SCAN": 3.12}, {"member": "n = 4 (Ga44Sc4N48)", "r²SCAN+rVV10": 2.12, "r²SCAN": 2.11, "PBEsol": 1.67, "LDA": 1.9, "HSE06": 2.97}, {"member": "n = 8 (Ga40Sc8N48)", "r²SCAN+rVV10": 2.25, "r²SCAN": 2.25, "PBEsol": 1.82, "LDA": 2.03, "HSE06": 3.08}, {"member": "n = 12 (Ga36Sc12N48)", "r²SCAN+rVV10": 2.36, "r²SCAN": 2.37, "PBEsol": 1.93, "LDA": 2.12, "HSE06": 3.16}, {"member": "n = 16 (Ga32Sc16N48)", "r²SCAN+rVV10": 2.46, "r²SCAN": 2.48, "PBEsol": 2.03, "LDA": 2.21, "HSE06": 3.25}, {"member": "n = 20 (Ga28Sc20N48)", "r²SCAN+rVV10": 2.5, "r²SCAN": 2.53, "PBEsol": 2.07, "LDA": 2.22, "HSE06": 3.27}, {"member": "n = 24 (Ga24Sc24N48)", "r²SCAN+rVV10": 2.39, "r²SCAN": 2.51, "PBEsol": 1.97, "LDA": 1.79, "HSE06": 3.19}], "agreement": {"margin": 0.03, "all methods": {"on_each_member's_sign": {"agree": 7, "disagree": 0}, "on_each_pair's_order": {"agree": 14, "disagree": 3, "too_close_to_tell": 4}}, "r²SCAN against r²SCAN+rVV10": {"on_each_member's_sign": {"agree": 7, "disagree": 0}, "on_each_pair's_order": {"agree": 18, "disagree": 0, "too_close_to_tell": 3}, "mean_difference": 0.0229, "mean_absolute_difference_as_percent_of_the_mean_size": 1.2, "mean_absolute_difference_in_changes_between_members_as_percent_of_their_mean_size": 20.6}, "PBEsol against r²SCAN+rVV10": {"on_each_member's_sign": {"agree": 7, "disagree": 0}, "on_each_pair's_order": {"agree": 20, "disagree": 0, "too_close_to_tell": 1}, "mean_difference": -0.436, "mean_absolute_difference_as_percent_of_the_mean_size": 19.0, "mean_absolute_difference_in_changes_between_members_as_percent_of_their_mean_size": 6.7}, "LDA against r²SCAN+rVV10": {"on_each_member's_sign": {"agree": 7, "disagree": 0}, "on_each_pair's_order": {"agree": 16, "disagree": 2, "too_close_to_tell": 3}, "mean_difference": -0.29, "mean_absolute_difference_as_percent_of_the_mean_size": 12.6, "mean_absolute_difference_in_changes_between_members_as_percent_of_their_mean_size": 54.2}, "HSE06 against r²SCAN+rVV10": {"on_each_member's_sign": {"agree": 7, "disagree": 0}, "on_each_pair's_order": {"agree": 19, "disagree": 0, "too_close_to_tell": 2}, "mean_difference": 0.816, "mean_absolute_difference_as_percent_of_the_mean_size": 35.6, "mean_absolute_difference_in_changes_between_members_as_percent_of_their_mean_size": 18.9}}}, {"quantity": "the barrier to uniform reversal by the layered hexagonal structure, in meV per formula unit", "methods_and_checks": ["DFT, from structures that the learned potential PET-MAD proposed. Each semilocal functional has its own relaxations, and any other method is a single point on those of r²SCAN+rVV10. A film is a bulk cell, strained from its own composition's stress-free wurtzite phase. A barrier is its top over the starting state, so it leaves out the larger climb from any lower structure on the way. Barriers have no measured values. The nearest checks against measurements follow, for r²SCAN+rVV10. The steepest slope of a uniform reversal's energy against its polarisation, in stress-free cells, against alloy films' coercive fields: 4.0 times as large on 9 values (mark 50%). This missed our marks. In clamped AlScN it's 6 times. Films switch by nuclei and moving walls. That slope's relative changes, against those of coercive fields: the changes are 39% off; 12 of 14 go the right way. This met our marks."], "members": [{"member": "n = 0 (Ga48N48)", "r²SCAN+rVV10": 440.9, "r²SCAN": 444.0, "PBEsol": 421.0, "LDA": 438.9, "HSE06": 448.9, "RPA@r²SCAN": 447.3}, {"member": "n = 4 (Ga44Sc4N48)", "r²SCAN+rVV10": 368.1, "r²SCAN": 372.7, "PBEsol": 348.8, "LDA": 362.1, "HSE06": 378.2}, {"member": "n = 8 (Ga40Sc8N48)", "r²SCAN+rVV10": 300.0, "r²SCAN": 306.4, "PBEsol": 281.4, "LDA": 290.2, "HSE06": 311.8}, {"member": "n = 12 (Ga36Sc12N48)", "r²SCAN+rVV10": 237.3, "r²SCAN": 245.3, "PBEsol": 219.6, "LDA": 224.3, "HSE06": 249.4}, {"member": "n = 16 (Ga32Sc16N48)", "r²SCAN+rVV10": 174.6, "r²SCAN": 184.2, "PBEsol": 158.7, "LDA": 159.6, "HSE06": 186.2}, {"member": "n = 20 (Ga28Sc20N48)", "r²SCAN+rVV10": 117.1, "r²SCAN": 127.9, "PBEsol": 103.2, "LDA": 100.3, "HSE06": 127.6}, {"member": "n = 24 (Ga24Sc24N48)", "r²SCAN+rVV10": 60.4, "r²SCAN": 72.2, "PBEsol": 49.0, "LDA": 41.5, "HSE06": 67.4}], "agreement": {"margin": 2.0, "all methods": {"on_each_member's_sign": {"agree": 7, "disagree": 0}, "on_each_pair's_order": {"agree": 21, "disagree": 0}}, "r²SCAN against r²SCAN+rVV10": {"on_each_member's_sign": {"agree": 7, "disagree": 0}, "on_each_pair's_order": {"agree": 21, "disagree": 0}, "mean_difference": 7.76, "mean_absolute_difference_as_percent_of_the_mean_size": 3.2, "mean_absolute_difference_in_changes_between_members_as_percent_of_their_mean_size": 2.4}, "PBEsol against r²SCAN+rVV10": {"on_each_member's_sign": {"agree": 7, "disagree": 0}, "on_each_pair's_order": {"agree": 21, "disagree": 0}, "mean_difference": -16.7, "mean_absolute_difference_as_percent_of_the_mean_size": 6.9, "mean_absolute_difference_in_changes_between_members_as_percent_of_their_mean_size": 2.2}, "LDA against r²SCAN+rVV10": {"on_each_member's_sign": {"agree": 7, "disagree": 0}, "on_each_pair's_order": {"agree": 21, "disagree": 0}, "mean_difference": -11.6, "mean_absolute_difference_as_percent_of_the_mean_size": 4.8, "mean_absolute_difference_in_changes_between_members_as_percent_of_their_mean_size": 4.4}, "HSE06 against r²SCAN+rVV10": {"on_each_member's_sign": {"agree": 7, "disagree": 0}, "on_each_pair's_order": {"agree": 21, "disagree": 0}, "mean_difference": 10.2, "mean_absolute_difference_as_percent_of_the_mean_size": 4.2, "mean_absolute_difference_in_changes_between_members_as_percent_of_their_mean_size": 1.4}}}, {"quantity": "the barrier on the lowest free path found, in meV per formula unit", "methods_and_checks": ["DFT, from structures that the learned potential PET-MAD proposed. Each semilocal functional has its own relaxations, and any other method is a single point on those of r²SCAN+rVV10. A film is a bulk cell, strained from its own composition's stress-free wurtzite phase. A barrier is its top over the starting state, so it leaves out the larger climb from any lower structure on the way. On a free path the rows of atoms needn't reverse in step, so its barrier depends on the cell's size. The main method is r²SCAN+rVV10. The other methods have only the saddle that is highest in the main one. Barriers have no measured values. The nearest checks against measurements follow, for r²SCAN+rVV10. The steepest slope of a uniform reversal's energy against its polarisation, in stress-free cells, against alloy films' coercive fields: 4.0 times as large on 9 values (mark 50%). This missed our marks. In clamped AlScN it's 6 times. Films switch by nuclei and moving walls. That slope's relative changes, against those of coercive fields: the changes are 39% off; 12 of 14 go the right way. This met our marks."], "members": [{"member": "n = 0 (Ga48N48)", "r²SCAN+rVV10": 108.0, "r²SCAN": 103.0, "PBEsol": 101.2, "LDA": 107.8, "HSE06": 101.6}, {"member": "n = 4 (Ga44Sc4N48)", "r²SCAN+rVV10": 95.1, "r²SCAN": 90.7, "PBEsol": 89.0, "LDA": 94.6, "HSE06": 89.3}, {"member": "n = 8 (Ga40Sc8N48)", "r²SCAN+rVV10": 85.7, "r²SCAN": 82.0, "PBEsol": 80.2, "LDA": 85.0, "HSE06": 81.1}, {"member": "n = 12 (Ga36Sc12N48)", "r²SCAN+rVV10": 75.1, "r²SCAN": 72.7, "PBEsol": 70.4, "LDA": 73.6, "HSE06": 72.0}, {"member": "n = 16 (Ga32Sc16N48)", "r²SCAN+rVV10": 63.3, "r²SCAN": 62.0, "PBEsol": 59.2, "LDA": 61.0, "HSE06": 61.5}, {"member": "n = 20 (Ga28Sc20N48)", "r²SCAN+rVV10": 50.3, "r²SCAN": 51.3, "PBEsol": 46.3, "LDA": 46.2, "HSE06": 51.5}, {"member": "n = 24 (Ga24Sc24N48)", "r²SCAN+rVV10": 32.1, "r²SCAN": 35.2, "PBEsol": 28.5, "LDA": 25.3, "HSE06": 32.8}], "agreement": {"margin": 2.0, "all methods": {"on_each_member's_sign": {"agree": 7, "disagree": 0}, "on_each_pair's_order": {"agree": 21, "disagree": 0}}, "r²SCAN against r²SCAN+rVV10": {"on_each_member's_sign": {"agree": 7, "disagree": 0}, "on_each_pair's_order": {"agree": 21, "disagree": 0}, "mean_difference": -1.81, "mean_absolute_difference_as_percent_of_the_mean_size": 4.1, "mean_absolute_difference_in_changes_between_members_as_percent_of_their_mean_size": 11.0}, "PBEsol against r²SCAN+rVV10": {"on_each_member's_sign": {"agree": 7, "disagree": 0}, "on_each_pair's_order": {"agree": 21, "disagree": 0}, "mean_difference": -4.97, "mean_absolute_difference_as_percent_of_the_mean_size": 6.8, "mean_absolute_difference_in_changes_between_members_as_percent_of_their_mean_size": 4.5}, "LDA against r²SCAN+rVV10": {"on_each_member's_sign": {"agree": 7, "disagree": 0}, "on_each_pair's_order": {"agree": 21, "disagree": 0}, "mean_difference": -2.3, "mean_absolute_difference_as_percent_of_the_mean_size": 3.2, "mean_absolute_difference_in_changes_between_members_as_percent_of_their_mean_size": 8.4}, "HSE06 against r²SCAN+rVV10": {"on_each_member's_sign": {"agree": 7, "disagree": 0}, "on_each_pair's_order": {"agree": 21, "disagree": 0}, "mean_difference": -2.83, "mean_absolute_difference_as_percent_of_the_mean_size": 4.6, "mean_absolute_difference_in_changes_between_members_as_percent_of_their_mean_size": 11.4}}}, {"quantity": "the polarisation that reverses by the layered hexagonal structure, in μC/cm²", "methods_and_checks": ["DFT, from structures that the learned potential PET-MAD proposed. Each semilocal functional has its own relaxations, and any other method is a single point on those of r²SCAN+rVV10. A film is a bulk cell, strained from its own composition's stress-free wurtzite phase. The nearest checks against measurements follow, for r²SCAN+rVV10. The polarisation, against the remanent one of AlScN, AlBN, AlYN, AlGdN, GaScN and ZnMgO films: 7% off on 15 values (mark 10%); the changes are 37% off; 6 of 6 go the right way. This met our marks."], "members": [{"member": "n = 0 (Ga48N48)", "r²SCAN+rVV10": 123.4, "r²SCAN": 122.9, "PBEsol": 123.0, "LDA": 125.5}, {"member": "n = 4 (Ga44Sc4N48)", "r²SCAN+rVV10": 118.6, "r²SCAN": 118.5, "PBEsol": 118.5, "LDA": 120.6}, {"member": "n = 8 (Ga40Sc8N48)", "r²SCAN+rVV10": 113.2, "r²SCAN": 113.3, "PBEsol": 113.2, "LDA": 115.0}, {"member": "n = 12 (Ga36Sc12N48)", "r²SCAN+rVV10": 106.5, "r²SCAN": 107.0, "PBEsol": 106.7, "LDA": 108.0}, {"member": "n = 16 (Ga32Sc16N48)", "r²SCAN+rVV10": 99.2, "r²SCAN": 100.4, "PBEsol": 99.4, "LDA": 99.9}, {"member": "n = 20 (Ga28Sc20N48)", "r²SCAN+rVV10": 90.0, "r²SCAN": 92.1, "PBEsol": 90.0, "LDA": 89.3}, {"member": "n = 24 (Ga24Sc24N48)", "r²SCAN+rVV10": 71.3, "r²SCAN": 75.6, "PBEsol": 70.2, "LDA": 66.1}], "agreement": {"margin": 0.3, "all methods": {"on_each_member's_sign": {"agree": 7, "disagree": 0}, "on_each_pair's_order": {"agree": 21, "disagree": 0}}, "r²SCAN against r²SCAN+rVV10": {"on_each_member's_sign": {"agree": 7, "disagree": 0}, "on_each_pair's_order": {"agree": 21, "disagree": 0}, "mean_difference": 1.09, "mean_absolute_difference_as_percent_of_the_mean_size": 1.2, "mean_absolute_difference_in_changes_between_members_as_percent_of_their_mean_size": 8.7}, "PBEsol against r²SCAN+rVV10": {"on_each_member's_sign": {"agree": 7, "disagree": 0}, "on_each_pair's_order": {"agree": 21, "disagree": 0}, "mean_difference": -0.171, "mean_absolute_difference_as_percent_of_the_mean_size": 0.3, "mean_absolute_difference_in_changes_between_members_as_percent_of_their_mean_size": 2.3}, "LDA against r²SCAN+rVV10": {"on_each_member's_sign": {"agree": 7, "disagree": 0}, "on_each_pair's_order": {"agree": 21, "disagree": 0}, "mean_difference": 0.314, "mean_absolute_difference_as_percent_of_the_mean_size": 1.9, "mean_absolute_difference_in_changes_between_members_as_percent_of_their_mean_size": 12.5}}}]}